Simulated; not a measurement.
{"formula": "Ba2MgAu4Sb3", "space_group": "P-4m2", "property": "optical response and colour of a metal", "method": {"name": "r²SCAN+rVV10", "program": "dft", "known_error": "In our tests on 21 metals, its reflectance near 633 nm missed the measured one by 4 percentage points in the median, but by 19 to 28 in copper, TiN and AuAl₂, and in an earlier test by 38 in VN."}, "notes": ["The spectrum is that of independent particles, without local fields or spin–orbit coupling. The free electrons' damping isn't calculated, but taken as 0.1 eV. The transitions between bands are smeared by 0.1 eV, and their lifetimes, which would smooth peaks and dips, are left out.", "A reflectance is a flat surface's at normal incidence, and the colour is that of its mirror reflection in daylight. They and ε are means over polarisations. The film is free-standing and has that mean ε, and the sunlight is AM1.5G. The sphere is far smaller than the wavelength, and a value for a range is a mean over photon energy.", "r²SCAN+rVV10 puts the filled d bands of Au too high, so any transitions from them begin too low, in a true metal by some tenths of an eV.", "The lowest plasmon is taken as the first energy at which ε₁ rises through zero with an ε₂ under 2, or under 5 if that zero is sharp. The strongest peak of energy loss can lie far higher. Over 8 eV ε₁ often grazes zero, so the plasmon can be many eV wide, and another zero could have counted. Its energy hasn't been tested against measurement."], "structure": {"cell": {"a": 4.747, "c": 11.381}, "sites": [["Ba", "2g", 0, 0.5, 0.2644], ["Mg", "1a", 0, 0, 0], ["Au", "1c", 0.5, 0.5, 0.5], ["Au", "1d", 0, 0, 0.5], ["Au", "2g", 0, 0.5, 0.8723], ["Sb", "1b", 0.5, 0.5, 0], ["Sb", "2g", 0, 0.5, 0.6321]], "relaxed_in": "r²SCAN+rVV10", "starting_structure": "a calculated one from the Alexandria database"}, "values": {"unscreened_plasma_energy_of_free_electrons_eV": 3.49, "least_unscreened_plasma_energy_over_polarisations_eV": 2.71, "polarisation_of_plasmon_and_onset": "across c", "lowest_plasmon_eV": 11.53, "interband_onset_eV": null, "reflectance_percent": {"450 nm": 49, "550 nm": 52, "633 nm": 51, "650 nm": 51}, "permittivity_at_633_nm": {"ε1": 4.8, "ε2": 20}, "interband_ε2": {"0.5 eV": 30, "0.75 eV": 30, "1 eV": 22, "1.25 eV": 15, "1.5 eV": 14, "2 eV": 20, "3 eV": 12, "5 eV": 6.4}, "colour_CIELAB": {"L*": 77, "a*": -1, "b*": 2, "C*": 3}, "sunlight_absorbed_by_an_opaque_piece_percent": 48, "daylight_through_a_10_nm_film_percent": 24, "width_of_hyperbolic_range_eV": 0.0, "absorption_of_a_small_sphere_in_water_um2_per_um3": {"400 to 700 nm": 16, "700 to 1350 nm": 6.8}, "mean_interband_ε2_from_800_to_2500_nm": 22}, "ground_state": {"method": "r²SCAN+rVV10", "program": "dft", "energy_above_hull_meV_per_atom": 91, "magnetic_order": "none"}, "notes_on_the_results": {"notes": ["The free electrons' plasma energy is 3.49 eV (3.8 across c and 2.7 along c). The plasmon is given for light polarised across c, where the crystal conducts best. That polarisation's ε₁ first rises through zero at 1.21 eV, but with an ε₂ of 12 that is too damped to count as a plasmon. The lowest zero that is sharp, or has little loss, is the plasmon at 11.53 eV.", "Up to 8 eV, the mean ε₂ of the transitions between bands has a local peak of 20 at 2.0 eV. For light polarised across c, the ε₂ of the transitions between bands is already over 1 at 0.3 eV, the lowest energy that is looked at, so no onset is given. A clear window, in which it stays under 1 just above the plasmon, is looked for only where the plasmon lies under 5 eV.", "At 633 nm, by axis, ε is 7.4 + 20i across c and −0.41 + 19i along c. Depending on the polarisation, it reflects 49% across c and 54% along c, a contrast of 4 points by the unrounded values.", "Between 0.5 and 5 eV, a small sphere of it in water absorbs with its most prominent peak at 1.28 eV, where its cross-section for each volume is 8.6 μm² per μm³ and ε is 2.1 + 11i for the polarisation that absorbs most. By 5 eV that cross-section has risen further, to 69. The sphere's plasmon needs ε₁ near −3.5 and a small ε₂.", "From 0.33 eV to 1.16 eV, ε₁ is negative for one polarisation and positive for another, and that is the widest of several such stretches. But to count as hyperbolic it has to be larger in size than ε₂ in both, and no such range is 0.05 eV wide. Within that stretch it comes nearest at 0.48 eV, where ε is −47 + 36i across c and 22 + 49i along c."]}, "run_times": {"this_property": ["r²SCAN+rVV10 single point with independent-particle optics (10 atoms, 256 k-points, 128-point k-mesh for the optics, 158 bands, k·p interpolation between the k-points): 1.9 min on 4 vCPUs (AMD EPYC)."]}}